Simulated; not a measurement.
{"formula": "MgIrPdAl", "space_group": "F-43m", "property": "Bader charges", "method": {"name": "r²SCAN, with Bader's analysis of the density", "program": "our DFT code", "known_error": "In our tests on over 100 crystals, our DFT code's and VASP's mean charges of an element differed by 0.01 e in the median, and by about 0.3 e at most, in perchlorates, where our DFT code's match a calculation with all the electrons."}, "notes": ["A Bader charge is not an oxidation state: in a salt it's usually smaller, and in an alloy it also counts how the atoms share the space.", "Our own script averages the atoms' charges, and gives any maximum of the density on a bond between two like atoms of a non-metal or metalloid to those atoms.", "Electrons between the atoms, as in an electride, count as an atom's unless the density has a maximum there.", "The values leave out spin–orbit coupling."], "structure": {"cell": {"a": 6.112}, "sites": [["Mg", "4a", 0, 0, 0], ["Ir", "4c", 0.25, 0.25, 0.25], ["Pd", "4d", 0.75, 0.75, 0.75], ["Al", "4b", 0.5, 0.5, 0.5]], "relaxed_in": "r²SCAN", "starting_structure": "a calculated one from the Alexandria database"}, "values": {"mean_charges_e": {"Mg": 1.62, "Ir": -2.38, "Pd": -1.23, "Al": 1.99}, "mean_basin_volumes_Å3": {"Mg": 4.8, "Ir": 26.4, "Pd": 20.1, "Al": 5.8}}, "ground_state": {"method": "r²SCAN", "program": "our DFT code", "energy_above_hull_meV_per_atom": 87, "magnetic_order": "none"}, "run_times": {"this_property": ["Our DFT code, r²SCAN single point with Bader charges (4 atoms, 15×15×15 k-mesh): 12 s on 4 vCPUs (Intel Xeon)."]}}